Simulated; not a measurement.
{"formula": "K2Cu3FeF12", "space_group": "P1", "property": "electric field gradients and quadrupole couplings", "method": {"name": "r²SCAN+U (U = 3 eV on Cu and 2.5 eV on Fe)", "program": "dft", "known_error": "In our tests on 74 crystals, none a known magnet or with a U, 83 quadrupole couplings lay typically 10% from the measured ones, but small ones can be far off, and in four salts with nearly degenerate d orbitals Fe's Mössbauer splittings were mostly 1.6 to 3 times too large."}, "notes": ["The gradients are for atoms at rest. Vzz is the tensor's principal value of largest size. A coupling is the size of eQVzz/h, for the isotope's tabulated quadrupole moment Q (Stone, IAEA, INDC(NDS)-0833, 2021). A site's number counts its element's sites in the structure's order.", "The gradients are those of the magnetic state, whose order, uneven filling of the orbitals or slight distortion can give a site a gradient or an asymmetry that the structure's symmetry forbids. Where it makes a site's atoms differ, the largest is given. An NQR line leaves out the hyperfine field of that order, which would split it.", "The remaining notes are on the crystal's structure and ground state.", "In our tests on five chlorides and bromides, the gap in r²SCAN with a U was up to 1.5 eV too narrow. We have tested no fluoride, whose gap may be several eV too narrow.", "r²SCAN+U can choose the wrong magnetic order, or give one to a crystal that really has none.", "Where Cu is beyond divalent, the gap and the moments can be false: r²SCAN with a U gave both to LaCuO₃, whose films are paramagnetic metals (Wang et al., arXiv:2504.07369, 2025).", "With a U, an order of the d orbitals can distort a crystal far more than it really does."], "caution": "Some of these results are doubtful; see the notes after them.", "values": {"sites": {"K1": {"Vzz_1e21_V_per_m2": -0.71, "asymmetry": 0.43, "isotope": "39K", "quadrupole_coupling_size_MHz": 1.03, "highest_NQR_line_MHz": 0.532}, "K2": {"Vzz_1e21_V_per_m2": -0.82, "asymmetry": 0.97, "isotope": "39K", "quadrupole_coupling_size_MHz": 1.2, "highest_NQR_line_MHz": 0.686}, "Cu1": {"Vzz_1e21_V_per_m2": -23.6, "asymmetry": 0.21, "Vzz_axis": "at 87° to its shortest bond (to F)", "isotope": "63Cu", "quadrupole_coupling_size_MHz": 126, "highest_NQR_line_MHz": 63.3}, "Cu2": {"Vzz_1e21_V_per_m2": -23.8, "asymmetry": 0.4, "Vzz_axis": "at 90° to its shortest bond (to F)", "isotope": "63Cu", "quadrupole_coupling_size_MHz": 126, "highest_NQR_line_MHz": 64.8}, "Cu3": {"Vzz_1e21_V_per_m2": -4.81, "asymmetry": 0.67, "Vzz_axis": "towards a neighbouring F", "isotope": "63Cu", "quadrupole_coupling_size_MHz": 25.6, "highest_NQR_line_MHz": 13.7}, "Fe": {"Vzz_1e21_V_per_m2": -4.85, "asymmetry": 0.69}, "F1": {"Vzz_1e21_V_per_m2": 13.0, "asymmetry": 0.25}, "F2": {"Vzz_1e21_V_per_m2": 13.8, "asymmetry": 0.22}, "F3": {"Vzz_1e21_V_per_m2": 12.1, "asymmetry": 0.51}, "F4": {"Vzz_1e21_V_per_m2": 6.83, "asymmetry": 0.42}, "F5": {"Vzz_1e21_V_per_m2": 10.3, "asymmetry": 0.49}, "F6": {"Vzz_1e21_V_per_m2": 10.1, "asymmetry": 0.42}, "F7": {"Vzz_1e21_V_per_m2": 6.77, "asymmetry": 0.53}, "F8": {"Vzz_1e21_V_per_m2": 11.6, "asymmetry": 0.45}, "F9": {"Vzz_1e21_V_per_m2": 14.9, "asymmetry": 0.18}, "F10": {"Vzz_1e21_V_per_m2": 13.0, "asymmetry": 0.23}, "F11": {"Vzz_1e21_V_per_m2": 15.9, "asymmetry": 0.27}, "F12": {"Vzz_1e21_V_per_m2": 13.5, "asymmetry": 0.41}}}, "structure": {"cell": {"a": 6.989, "b": 7.147, "c": 7.191, "alpha": 94.32, "beta": 116.39, "gamma": 116.82}, "sites": [["K", "1a", 0, 0, 0], ["K", "1a", 0.4994, 0.247, 0.7349], ["Cu", "1a", 0.3578, 0.6379, 0.4875], ["Cu", "1a", 0.8617, 0.6381, 0.4858], ["Cu", "1a", 0.8669, 0.1398, 0.4948], ["Fe", "1a", 0.3627, 0.6413, 0.9959], ["F", "1a", 0.1104, 0.2744, 0.4191], ["F", "1a", 0.1155, 0.3327, 0.7928], ["F", "1a", 0.1209, 0.7203, 0.4281], ["F", "1a", 0.1285, 0.7275, 0.8602], ["F", "1a", 0.232, 0.5435, 0.1792], ["F", "1a", 0.4858, 0.7213, 0.8003], ["F", "1a", 0.5977, 0.5523, 0.1234], ["F", "1a", 0.6158, 0.5744, 0.5609], ["F", "1a", 0.6246, 0.9431, 0.1998], ["F", "1a", 0.6397, 0.0014, 0.5865], ["F", "1a", 0.7478, 0.3284, 0.4229], ["F", "1a", 0.9907, 0.9531, 0.5814]], "relaxed_in": "r²SCAN+U (U = 3 eV on Cu and 2.5 eV on Fe)", "starting_structure": "a guess, made by putting other elements into a known structure and scaling its cell"}, "ground_state": {"method": "r²SCAN+U", "program": "dft", "energy_above_hull_meV_per_atom": 13, "magnetic_order": "ferrimagnetic"}, "notes_on_the_results": {"notes": ["By Löwdin's projections, Cu1's d orbitals hold 9.13 electrons, and dxy + dx²−y² − (dxz + dyz)/2 − dz² is −0.76, with z along the axis of Vzz; Cu2's d orbitals hold 9.13 electrons, and dxy + dx²−y² − (dxz + dyz)/2 − dz² is −0.77, with z along the axis of Vzz; Cu3's d orbitals hold 8.79 electrons, and dxy + dx²−y² − (dxz + dyz)/2 − dz² is −0.07, with z along the axis of Vzz. These counts move charge from anions to cations, so they compare only between sites with like neighbours, and to about 0.03 electron. A positive imbalance makes Vzz more positive, but uneven p orbitals, which aren't counted, often outweigh it.", "Where the asymmetry is near 1, Vzz's sign and axis say little.", "The remaining notes are on the crystal's structure and ground state.", "The crystal's relaxation began in space group R-3m with 18 atoms in the primitive cell, and didn't keep that symmetry.", "The electrons with a U may settle in several states, and this is the lowest that a search found in this cell."]}, "run_times": {"this_property": ["r²SCAN+U single point with electric field gradients (36 atoms, 90 k-points, spin-polarised): 7.5 min on 16 vCPUs (Intel Xeon).", "r²SCAN+U single point (36 atoms, 90 k-points, spin-polarised): 6.3 min on 16 vCPUs (Intel Xeon).", "Together these used 3.7 vCPU-hours."]}}